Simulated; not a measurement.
{"formula": "Cu6InGa", "space_group": "Pmm2", "property": "orbital make-up of the electronic states", "method": {"name": "r²SCAN, with Löwdin's projections of the states", "program": "our DFT code", "known_error": "In our tests on 61 crystals, our DFT code and VASP agreed within 0.05 eV on a centre and 1 point on a share nine times in ten, but another choice of orbitals often changes a share by 10 to 60% of itself, and typically moves a centre by 0.1 eV, or by 0.3 for an early metal's d and 0.7 for a metal's p."}, "notes": ["Our DFT code projects the states on free atoms' orbitals, made orthogonal by Löwdin's method, and our own script averages over energy, so counts and shares are approximate.", "A shell's centre is the mean energy of the middle 80% of its filled states, over all its element's atoms, and its marks are the means around their 10% and 90% points. Its count includes its share of the bonds, so a formally empty shell has one too.", "Energies are from the Fermi level, and states are counted down to −12 eV, or −17 for In 5s, In 5p, Ga 4s and Ga 4p. A shell may have gaps between its marks, so its centre is a mean and needn't be a level. Weight in a distant band can pull a mark far out, and the centre too.", "Densities of states are of both spins, and are converged to about 5%, except beside narrow peaks and in dips. Those at the Fermi level are averaged over about 0.1 eV, so beside a steep edge they take in its tail.", "The rest of the states lies in shells that aren't named, such as most elements' outer s, or in no orbital, as between the atoms. Most metals' empty p shells aren't projected on, so their neighbours' counts and shares take in part of that weight.", "These states are calculated without spin–orbit coupling, which would split In 5p."], "values": {"filled_shells": {"Cu 3d": {"electrons_per_atom": 9.7, "centre_eV": -3.3, "lower_mark_eV": -4.6, "upper_mark_eV": -2.2}, "In 5s": {"electrons_per_atom": 1.3, "centre_eV": -6.58, "lower_mark_eV": -9.3, "upper_mark_eV": -1.4}, "In 5p": {"electrons_per_atom": 2.8, "centre_eV": -3.79, "lower_mark_eV": -7.4, "upper_mark_eV": -0.6}, "Ga 4s": {"electrons_per_atom": 1.4, "centre_eV": -7.12, "lower_mark_eV": -9.8, "upper_mark_eV": -1.5}, "Ga 4p": {"electrons_per_atom": 2.9, "centre_eV": -3.85, "lower_mark_eV": -7.2, "upper_mark_eV": -0.6}}, "states_at_the_fermi_level_per_eV_per_atom": 0.31, "mean_states_per_eV_per_atom_in_ranges_from_the_fermi_level": {"−1.5 to 0 eV": 0.34, "−0.3 to 0 eV": 0.31, "0 to 0.3 eV": 0.3, "0 to 1.5 eV": 0.24}, "shares_at_the_fermi_level_percent": {"Cu 3d": 26, "In 5p": 19, "Ga 4p": 19, "Ga 4s": 4, "In 5s": 4, "the rest": 27}, "states_at_the_fermi_level_per_eV_per_atom_of_its_element": {"Cu 3d": 0.11, "In 5s": 0.099, "In 5p": 0.48, "Ga 4s": 0.1, "Ga 4p": 0.47}}, "structure": {"cell": {"a": 4.249, "b": 5.402, "c": 4.529}, "sites": [["Cu", "1a", 0, 0, 0], ["Cu", "1d", 0.5, 0.5, 0.3733], ["Cu", "2g", 0, 0.2356, 0.5013], ["Cu", "2h", 0.5, 0.2345, 0.8353], ["In", "1b", 0, 0.5, -0.0011], ["Ga", "1c", 0.5, 0, 0.3365]], "relaxed_in": "r²SCAN", "starting_structure": "a calculated one from the Alexandria database"}, "ground_state": {"method": "r²SCAN", "program": "our DFT code", "energy_above_hull_meV_per_atom": 28, "magnetic_order": "none"}, "notes_on_the_results": {"notes": ["Within 1.5 eV of the Fermi level the density of states, per eV and atom and averaged over about 0.1 eV, is highest (0.44) at −1.45 eV. Within 1.5 eV of the Fermi level it is lowest (0.18) at the upper end of that range."]}, "run_times": {"this_property": ["Our DFT code, r²SCAN single point with density of states (8 atoms, 504 k-points, 2,880-point k-mesh for the density of states): 38 s on 16 vCPUs (AMD EPYC)."]}}